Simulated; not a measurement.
{"material": "amorphous Ta₅₂Al₃₅Zr₁₃ oxide", "family": "amorphous high-κ oxides", "design": {"base": "Ta", "second": "Zr", "second_percent": 13, "third": "Al", "third_percent": 35, "fourth": null, "fourth_percent": 0, "nitrogen": 0}, "nominal_atomic_percent": {"Al": 11.35, "O": 67.59, "Ta": 16.86, "Zr": 4.21}, "method": "The learned potential PET-MAD-S 1.6 cooled 6 melts of about 99 atoms (starting temperature 3900 to 4500 K) at 86 to 99 K/ps, with its pressure corrected to DFT's, to 45% of their starting temperature, and then to 300 K in a few ps. r²SCAN+rVV10 then relaxed each glass's atoms and volume at 0 K. Springs kept the hot anions from pairing. So fast a quench leaves more disorder than a real glass has, and the composition may really crystallise or unmix. VASP then calculated the cells in r²SCAN+rVV10 at one k-point, without spin. A cell counts as relaxed if no force is over 0.15 eV/Å. A learned potential proposes how the ions follow a strain or a field, and directions in which it slides are pinned. That can leave one cell's modulus a fifth too high. The moduli are Voigt's averages, an upper bound. Neighbours are counted within 1.32 times the cation's usual distance to its three nearest anions, and their means are over the cations. The mean bond length averages each kind of bond's median. The formation energy is from the elements' crystals and molecules, whose runs had their own cutoff and k-meshes, with no correction. The electrons' responses are plain r²SCAN's. The spectrum is of independent electrons on a finer mesh, with the empty bands raised by HSE06's shift. Tauc's line is fitted where α is 30,000 to 200,000 per cm, and no gap is given where it ends well below the cells' lowest transitions. The index is at 633 nm, from ε∞ in a finite field, with that spectrum's dispersion.", "check_against_measurements": {"summary": "Against measurements on dense films and bulk glasses of oxides and oxynitrides, this method's mean error, and its root-mean-square error in a change, were: density 1% low and 5% (45 cases); Young's modulus 18% low and 21% (29 cases); index 1% high and 3% (34 cases); dielectric constant κ 3% low and 37% (76 cases); Tauc gap 13% low and 23% (31 cases, and 1 with no value). Over amorphous materials of all sorts, they were 1% high and 2% for 50 bond lengths, and 1% high and 13% for 53 coordination numbers. No formation energy or thermal conductivity was compared.", "properties": {"density": {"bar": "met", "least_change_taken_as_resolved": "12%"}, "Young's modulus": {"bar": "missed, with an error in a change of 21% (23% among films), against a bar of 11% and 64% for predicting no change", "least_change_taken_as_resolved": "26%"}, "refractive index": {"bar": "missed, with an error in a change of 4.1% among films, against a bar of 3.5% and 19% for predicting no change", "least_change_taken_as_resolved": "7%"}, "dielectric constant κ": {"bar": "missed, with an error in a change of 37% (45% among films), against a bar of 15% and 90% for predicting no change", "least_change_taken_as_resolved": "57%"}, "Tauc gap": {"bar": "missed, with an error in a change of 23%, against a bar of 9% and 39% for predicting no change", "least_change_taken_as_resolved": "26%"}, "mean bond length": {"bar": "missed, with an error in a change of 2.7% among films, against a bar of 2% and 22% for predicting no change", "least_change_taken_as_resolved": "4%"}, "mean coordination number": {"bar": "missed, with an error in a change of 13% (15% among films), against a bar of 10% and 69% for predicting no change", "least_change_taken_as_resolved": "17%"}}}, "density_g_per_cm3": {"mean": 6.221, "standard_error": 0.04, "cells": 6}, "youngs_modulus_gpa": {"mean": 103.018, "standard_error": 5.802, "cells": 6}, "refractive_index": {"mean": 1.983, "standard_error": 0.004, "cells": 4}, "static_dielectric_constant": {"mean": 14.645, "standard_error": 0.426, "cells": 4}, "tauc_gap_ev": {"mean": 4.926, "standard_error": 0.065, "cells": 4}, "mean_coordination": {"mean": 5.311, "standard_error": 0.036, "cells": 6}, "mean_bond_length_angstrom": {"mean": 1.936, "standard_error": 0.008, "cells": 6}, "formation_energy_ev_per_atom": {"mean": -3.145, "standard_error": 0.009, "cells": 6}, "reuss_lower_bound_on_youngs_modulus_gpa": 88.913, "neighbours": {"Al": {"O": {"number": 4.493, "median_distance_angstrom": 1.792}}, "O": {"Al": {"number": 0.747, "median_distance_angstrom": 1.792}, "Ta": {"number": 1.414, "median_distance_angstrom": 1.964}, "Zr": {"number": 0.382, "median_distance_angstrom": 2.111}}, "Ta": {"O": {"number": 5.644, "median_distance_angstrom": 1.964}}, "Zr": {"O": {"number": 6.16, "median_distance_angstrom": 2.111}}}, "spectrum": {"note": "Near and below the gap it includes the defect states that so fast a quench leaves.", "photon_energy_ev": [3.9, 4.4, 4.9, 5.4, 5.9, 6.4, 6.9, 7.4, 7.9], "epsilon_2": [0.0, 0.0, 0.041, 0.439, 1.695, 3.313, 4.225, 4.585, 4.349]}, "notes_on_the_results": {"remarks": ["HSE06's highest filled and lowest empty levels at Γ, which may be a defect's, lie 4.92, 4.54, 4.73, 4.94 eV apart in the cells. It puts the six levels on each side of the gap 1.10 eV further apart, on average, than r²SCAN does.", "Tauc's line is fitted to the cells' mean r²SCAN spectrum of independent electrons, raised by that much, where α is 30,000 to 200,000 cm⁻¹. α first reaches 10,000 cm⁻¹ at 5.05 eV and 100,000 cm⁻¹ at 5.65 eV.", "The cells' own indices are 1.993, 1.975, 1.982, 1.982, and those cells' mean density is 6.240 g/cm³."]}, "run_times": ["melt and quench on the learned potential PET-MAD-S 1.6 (with VASP's single points, to correct its pressure), 6 runs (98 to 102 atoms): 7,859 to 9,002 s each on 4 vCPUs (AMD EPYC).", "r²SCAN+rVV10 relaxation in VASP, 6 runs (98 to 102 atoms): 445 to 1,576 s each on 16 vCPUs (AMD EPYC, Intel Xeon).", "r²SCAN response to a field in VASP, 4 runs (98 to 102 atoms): 1,772 to 3,295 s each on 16 vCPUs (AMD EPYC).", "r²SCAN+rVV10 force constants in VASP, 4 runs (98 to 102 atoms): 566 to 738 s each on 16 vCPUs (AMD EPYC).", "r²SCAN+rVV10 elastic constants in VASP, 6 runs (98 to 102 atoms): 838 to 2,524 s each on 16 vCPUs (AMD EPYC, Intel Xeon).", "HSE06 levels in VASP, 4 runs (98 to 102 atoms): 187 to 270 s each on 16 vCPUs (AMD EPYC).", "r²SCAN optical spectrum in VASP, 4 runs (98 to 102 atoms): 585 to 931 s each on 16 vCPUs (AMD EPYC)."]}